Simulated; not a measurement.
{"formula": "C9H9Cl3", "space_group": "P-1", "property": "electric field gradients and quadrupole couplings", "method": {"name": "r²SCAN+rVV10", "program": "dft", "known_error": "In our tests on 74 crystals, 83 quadrupole couplings of various elements lay typically 10% from the measured ones, and within 25% four times in five, though small ones can be far off."}, "notes": ["The gradients are for atoms at rest. Vzz is the tensor's principal value of largest size. A coupling is the size of eQVzz/h, for the isotope's tabulated quadrupole moment Q (Stone, IAEA, INDC(NDS)-0833, 2021). A site's number counts its element's sites in the structure's order.", "Our tests had no ²H. Where water or a CH₃, NH₃ or NH₄ group turns, a measured coupling is an average, and can be far smaller.", "The remaining notes are on the crystal's structure and ground state.", "In a crystal of molecules, the gap in r²SCAN+rVV10 was typically 35 to 45% narrower than by G₀W₀ in our tests."], "caution": "Some of these results are doubtful; see the notes after them.", "values": {"sites": {"C1": {"Vzz_1e21_V_per_m2": 1.22, "asymmetry": 0.47}, "C2": {"Vzz_1e21_V_per_m2": 2.07, "asymmetry": 0.14}, "C3": {"Vzz_1e21_V_per_m2": 3.29, "asymmetry": 0.83}, "C4": {"Vzz_1e21_V_per_m2": 3.38, "asymmetry": 0.79}, "C5": {"Vzz_1e21_V_per_m2": 2.08, "asymmetry": 0.15}, "C6": {"Vzz_1e21_V_per_m2": 2.05, "asymmetry": 0.13}, "C7": {"Vzz_1e21_V_per_m2": 1.23, "asymmetry": 0.58}, "C8": {"Vzz_1e21_V_per_m2": 3.4, "asymmetry": 0.79}, "C9": {"Vzz_1e21_V_per_m2": 1.2, "asymmetry": 0.62}, "H1": {"Vzz_1e21_V_per_m2": 2.78, "asymmetry": 0.04, "isotope": "2H", "quadrupole_coupling_size_MHz": 0.192, "highest_NQR_line_MHz": 0.146}, "H2": {"Vzz_1e21_V_per_m2": 2.76, "asymmetry": 0.04, "isotope": "2H", "quadrupole_coupling_size_MHz": 0.191, "highest_NQR_line_MHz": 0.145}, "H3": {"Vzz_1e21_V_per_m2": 2.78, "asymmetry": 0.03, "isotope": "2H", "quadrupole_coupling_size_MHz": 0.192, "highest_NQR_line_MHz": 0.146}, "H4": {"Vzz_1e21_V_per_m2": 2.82, "asymmetry": 0.04, "isotope": "2H", "quadrupole_coupling_size_MHz": 0.195, "highest_NQR_line_MHz": 0.148}, "H5": {"Vzz_1e21_V_per_m2": 2.82, "asymmetry": 0.04, "isotope": "2H", "quadrupole_coupling_size_MHz": 0.195, "highest_NQR_line_MHz": 0.148}, "H6": {"Vzz_1e21_V_per_m2": 2.82, "asymmetry": 0.05, "isotope": "2H", "quadrupole_coupling_size_MHz": 0.195, "highest_NQR_line_MHz": 0.148}, "H7": {"Vzz_1e21_V_per_m2": 2.77, "asymmetry": 0.03, "isotope": "2H", "quadrupole_coupling_size_MHz": 0.192, "highest_NQR_line_MHz": 0.145}, "H8": {"Vzz_1e21_V_per_m2": 2.78, "asymmetry": 0.03, "isotope": "2H", "quadrupole_coupling_size_MHz": 0.192, "highest_NQR_line_MHz": 0.146}, "H9": {"Vzz_1e21_V_per_m2": 2.77, "asymmetry": 0.04, "isotope": "2H", "quadrupole_coupling_size_MHz": 0.191, "highest_NQR_line_MHz": 0.145}, "Cl1": {"Vzz_1e21_V_per_m2": 35.0, "asymmetry": 0.16, "Vzz_axis": "towards a neighbouring C", "isotope": "35Cl", "quadrupole_coupling_size_MHz": 69.2, "highest_NQR_line_MHz": 34.7}, "Cl2": {"Vzz_1e21_V_per_m2": 34.8, "asymmetry": 0.17, "Vzz_axis": "towards a neighbouring C", "isotope": "35Cl", "quadrupole_coupling_size_MHz": 68.7, "highest_NQR_line_MHz": 34.5}, "Cl3": {"Vzz_1e21_V_per_m2": 34.8, "asymmetry": 0.16, "Vzz_axis": "towards a neighbouring C", "isotope": "35Cl", "quadrupole_coupling_size_MHz": 68.7, "highest_NQR_line_MHz": 34.5}}}, "structure": {"cell": {"a": 7.296, "b": 8.668, "c": 8.713, "alpha": 120.04, "beta": 107.97, "gamma": 92.19}, "sites": [["C", "2i", 0.2176, 0.2118, 0.1092], ["C", "2i", 0.2356, 0.3334, 0.312], ["C", "2i", 0.2423, 0.5205, 0.3913], ["C", "2i", 0.2461, 0.2712, 0.4337], ["C", "2i", 0.2561, 0.3813, 0.622], ["C", "2i", 0.2582, 0.6423, 0.5791], ["C", "2i", 0.2606, 0.3016, 0.7402], ["C", "2i", 0.2617, 0.5656, 0.6879], ["C", "2i", 0.2721, 0.8429, 0.6635], ["H", "2i", 0.0922, 0.226, 0.0133], ["H", "2i", 0.1257, 0.1952, 0.6733], ["H", "2i", 0.1468, 0.8823, 0.7059], ["H", "2i", 0.1974, 0.0688, 0.0651], ["H", "2i", 0.2758, 0.8815, 0.5635], ["H", "2i", 0.2732, 0.4053, 0.8839], ["H", "2i", 0.3494, 0.2504, 0.0901], ["H", "2i", 0.3853, 0.2366, 0.7504], ["H", "2i", 0.406, 0.9228, 0.7933], ["Cl", "2i", 0.2286, 0.6017, 0.2422], ["Cl", "2i", 0.246, 0.0414, 0.3502], ["Cl", "2i", 0.2748, 0.7138, 0.921]], "relaxed_in": "r²SCAN+rVV10", "starting_structure": "a measured one from the Crystallography Open Database"}, "ground_state": {"method": "r²SCAN+rVV10", "program": "dft", "energy_above_hull_meV_per_atom": 119, "magnetic_order": "none"}, "notes_on_the_results": {"notes": ["By Löwdin's projections, Cl1's p orbital along the axis of Vzz holds 1.28 electrons, and the two across it 1.93 each on average; Cl2's p orbital along the axis of Vzz holds 1.28 electrons, and the two across it 1.93 each on average; Cl3's p orbital along the axis of Vzz holds 1.28 electrons, and the two across it 1.93 each on average. These counts move charge from anions to cations, so they compare only between sites with like neighbours, and to about 0.03 electron. In our tests such counts followed large changes of a gradient, but not always those of about 10%.", "Where the asymmetry is near 1, Vzz's sign and axis say little."]}, "run_times": {"this_property": ["r²SCAN+rVV10 single point with electric field gradients (42 atoms, 100 k-points): 17 s on 16 vCPUs (AMD EPYC).", "r²SCAN+rVV10 single point (42 atoms, 100 k-points): 27 s on 16 vCPUs (AMD EPYC).", "Together these used 12 vCPU-minutes."]}}